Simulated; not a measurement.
{"formula": "Ba2HOBr", "space_group": "P3m1", "property": "refractive index and optical absorption", "method": {"name": "r²SCAN+rVV10 by independent particles, moved to HSE06's gap, without excitons, local fields, phonons or spin–orbit coupling", "program": "dft", "known_error": "In our tests on 54 crystals with direct gaps over 1.2 eV, it missed the refractive index measured below the gap by 3% on average, while Abbe numbers were about a quarter too high, and absorption near the edge was often only half the measured."}, "notes": ["The remaining notes are on the crystal's structure and ground state.", "The gap in r²SCAN+rVV10 is typically 20 to 30% too narrow, by our tests."], "values": {"refractive_index_at_long_wavelengths": 1.84, "electronic_permittivity": 3.39, "refractive_index_at_589_nm": 1.88, "refractive_index_at_589_nm_by_polarisation": {"across c": 1.88, "along c": 1.89}, "birefringence_at_long_wavelengths": 0.016, "birefringence_at_589_nm": 0.015, "abbe_number": 29, "onset_of_direct_absorption_at_1_per_μm_eV": 4.71, "onset_above_band_gap_eV": 0.04, "onset_of_direct_absorption_at_10_per_μm_eV": 4.94, "direct_absorption_at_589_nm_per_μm": 0, "efficiency_of_an_ideal_solar_cell_0.5_μm_thick_by_direct_absorption_percent": 0.0}, "structure": {"cell": {"a": 4.363, "c": 7.858}, "sites": [["Ba", "1a", 0, 0, 0], ["Ba", "1b", "1/3", "2/3", 0.4078], ["O", "1a", 0, 0, 0.3088], ["H", "1b", "1/3", "2/3", 0.0596], ["Br", "1c", "2/3", "1/3", 0.7128]], "relaxed_in": "r²SCAN+rVV10", "starting_structure": "a guess, made by putting other elements into another crystal's structure, and relaxing or resizing it with learned potentials"}, "ground_state": {"method": "r²SCAN+rVV10", "program": "dft", "energy_above_hull_meV_per_atom": 17, "magnetic_order": "none"}, "notes_on_the_results": {"notes": ["Every transition is moved up by 1.00 eV, which makes the least direct gap 4.71 eV, as in HSE06. The band gap in HSE06 is 4.67 eV, and without phonons nothing is absorbed between the two.", "The transition across r²SCAN+rVV10's least direct gap, at M, is weak: its Kane energy 2|p|²/m is 0.20 eV, as a mean over polarisations (0.06 across c and 0.48 along c). The first transition at that point whose mean Kane energy is 1 eV or more lies 2.66 eV higher.", "The polarisations' onsets lie close together: their spread, from where one reaches 1 per μm to where all do, is 0.03 eV.", "Up to 12 eV, the mean ε₂, smoothed by 0.1 eV, has 6 peaks, of which the lowest in energy and the most prominent are 2.9 at 5.4 eV, 4.5 at 7.5 eV, 4.6 at 8.9 eV and 5.3 at 9.4 eV.", "The onsets share the error of HSE06's gap. In our tests on crystals other than halides to which it gave 4 to 6 eV, HSE06 missed 14 measured band gaps by 0.4 eV on average, nearly always too narrow, and 28 edges of absorption by as much, either way."]}, "run_times": {"this_property": ["HSE06 single point with band energies (5 atoms, 75 k-points, bands at 8 k-points): 12 s on 16 vCPUs (AMD EPYC).", "r²SCAN+rVV10 single point with independent-particle optics (5 atoms, 196 k-points, 52 bands, k·p interpolation between the k-points): 27 s on 4 vCPUs (AMD EPYC).", "r²SCAN+rVV10 single point with independent-particle optics (5 atoms, 196 k-points, 1 k-point for the optics, 23 empty bands): 14 s on 4 vCPUs (Intel Xeon).", "Together these used 5.9 vCPU-minutes."]}}